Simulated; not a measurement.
{"formula": "C6H14N8O10S", "space_group": "C2/c", "property": "band gap", "method": {"name": "HSE06, without phonons or spin–orbit coupling, but for the values that name the coupling", "program": "dft", "known_error": "In our tests on crystals of molecules or rare-gas atoms, HSE06's gap was 2 to 4.6 eV narrower than our G₀W₀'s and 3.8 narrower than one measured band gap, though 0.3 above one edge of absorption."}, "notes": ["HSE06's band edges were sought on its k-mesh, at points where the ground state's bands lie at or near their edges, and where its own levels pointed to a narrower gap. So a place that symmetry doesn't fix is usually taken from those bands, and is only rough.", "Coordinates of k are in the reciprocal axes of the conventional cell."], "structure": {"cell": {"a": 18.433, "b": 5.848, "c": 13.315, "beta": 109.28}, "sites": [["C", "8f", 0.096, 0.0425, 0.0318], ["C", "8f", 0.1461, 0.2342, 0.4681], ["C", "8f", 0.171, 0.3678, 0.3913], ["H", "8f", 0.0439, 0.3409, 0.9768], ["H", "8f", 0.0539, 0.2843, 0.1102], ["H", "8f", 0.0955, 0.0599, 0.8702], ["H", "8f", 0.1131, 0.1415, 0.6767], ["H", "8f", 0.2236, 0.3433, 0.8805], ["H", "8f", 0.219, 0.4524, 0.1325], ["H", "8f", 0.2206, 0.2955, 0.2259], ["O", "8f", 0.0122, 0.4929, 0.8461], ["O", "8f", 0.0685, 0.203, 0.7654], ["O", "8f", 0.1586, 0.2958, 0.301], ["O", "8f", 0.2063, 0.4448, 0.9329], ["O", "8f", 0.2493, 0.3308, 0.1778], ["N", "8f", 0.0594, 0.2314, 0.0403], ["N", "8f", 0.1107, 0.0277, 0.444], ["N", "8f", 0.1244, 0.12, 0.6059], ["N", "8f", 0.1551, 0.2951, 0.5658], ["S", "4e", 0, 0.6469, 0.25]], "relaxed_in": "r²SCAN+rVV10", "starting_structure": "a measured one from the Crystallography Open Database"}, "values": {"band_gap_eV": 4.38, "gap_type": "indirect", "valence_top_at": "zone-boundary point k = (1, 0, 0)", "conduction_bottom_at": "near k = (0, 0.5, 0)", "least_direct_gap_eV": 4.52, "least_direct_gap_at": "zone-boundary point k = (1, 0, 0)", "band_gap_with_spin_orbit_eV": 4.38}, "ground_state": {"method": "r²SCAN+rVV10", "program": "dft", "energy_above_hull_meV_per_atom": 111, "band_gap_eV": 3.41, "magnetic_order": "none"}, "notes_on_the_results": {"notes": ["Spin–orbit coupling doesn't change the gap in r²SCAN on this structure, and so is taken not to change HSE06's."]}, "run_times": {"this_property": ["HSE06 single point with band energies (78 atoms, 12 k-points, bands at 4 k-points): 24 s on 32 vCPUs (AMD EPYC).", "r²SCAN single point, 2 runs (78 atoms): 8 s (16 k-points) and 28 s (81 k-points) on 16 vCPUs (Intel Xeon).", "r²SCAN single point with band energies, 3 runs (78 atoms, 16 k-points): from 12 s (bands at 10 k-points) to 68 s (bands at 58 k-points) on 16 vCPUs (Intel Xeon), summing to 1.8 min.", "r²SCAN+SOC single point with band energies (78 atoms, 16 k-points, with a search for the band edges over many further k-points): 2.1 min on 16 vCPUs (Intel Xeon).", "Together these used 84 vCPU-minutes.", "Of these, the runs added for a study of the band edges with spin–orbit coupling (methods run: r²SCAN, r²SCAN+SOC) used 71 vCPU-minutes.", "A calculation may also rest on runs that weren't added for it."]}}